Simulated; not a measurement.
{"formula": "Co2Ni7", "space_group": "P-31m", "property": "surface energy and work function", "of": {"face": "(1 0 -1 1)", "termination": "CoNi2, with 3 Ni at 1.05 Å beneath it as cut"}, "method": {"name": "r²SCAN on a slab", "program": "dft", "known_error": "In our r²SCAN tests on four faces of Fe and Ni, work functions were 0.25 to 1.0 eV too low, and Fe's mean surface energy matched measurement; other magnets' are untested."}, "notes": ["The slab was started in the crystal's magnetic order, and no other was tried at the face.", "The surface stress is rough: in our test on one face of a metal, it went from 0.8 to 1.9 N/m with the mesh and the thickness.", "The moments are sizes, for each element's outermost atoms, however deep those lie. Each is within a sphere whose radius is about 0.4 of its atom's shortest bond, so a change in that bond at the face changes the value by that alone.", "The cut breaks 43.1 Ni–Ni (2.45 to 2.48 Å), 19.9 Co–Ni (2.46 Å) and 6.6 Co–Co (2.46 Å) bonds per nm², for the two new faces together.", "The slab is bare and stoichiometric. A learned potential (PET-OMat) chose its cut and starting positions, from which r²SCAN relaxed it. A reconstruction may have been missed, and no other thickness was tried.", "The remaining notes are on the crystal's structure and ground state.", "r²SCAN puts the magnetic metals Cr, Fe and Co too low in energy beside many of their compounds, so one that has been made can seem unstable, most of all where that element is among its competing phases.", "r²SCAN can give a metal moments that are too large, or that the real one lacks, and can choose the wrong order."], "values": {"surface_energy_J_per_m2": 2.62, "work_function_eV": 4.5, "tensile_surface_stress_averaged_over_directions_N_per_m": 1.6, "outer_atoms_move_out_from_slab_middle_A": {"Ni": -0.12, "Co": -0.14}, "moment_within_spheres_of_topmost_atoms_μB": {"Ni": 0.88, "Co": 2.15}, "their_moment_within_spheres_in_the_crystal_μB": {"Ni": 0.79, "Co": 1.99}}, "structure": {"cell": {"a": 4.256, "c": 6.049}, "sites": [["Co", "2c", "1/3", "2/3", 0], ["Ni", "1a", 0, 0, 0], ["Ni", "6k", 0.3355, 0, 0.3322]], "relaxed_in": "r²SCAN", "starting_structure": "a calculated one from the Alexandria database", "slab": {"atoms": 36, "thickness_A": 12.6, "surface_cell": {"a": 4.26, "b": 7.4, "gamma": 73.3}}}, "ground_state": {"method": "r²SCAN", "program": "dft", "energy_above_hull_meV_per_atom": 13, "magnetic_order": "ferromagnetic"}, "notes_on_the_results": {"notes": ["Another cut of this face gives 2.65 J/m²."]}, "run_times": {"this_property": ["The learned potential PET-OMat, first guess at the structure, which DFT may not use (9 atoms): 9 s on 4 vCPUs (AMD EPYC).", "The learned potential PET-OMat, screening and relaxations of candidate slabs, 3 runs (at most 96 atoms): from 45 s (1 face) to 91 s (13 faces) on 16 vCPUs, summing to 3.5 min.", "r²SCAN relaxation in a fixed cell, 5 runs (spin-polarised, cell with vacuum): from 15 s (18 atoms, 81 k-points, 4 steps) to 6.3 min (54 atoms, 25 k-points, 6 steps) on 16 vCPUs (AMD EPYC), summing to 17 min.", "r²SCAN single point, 8 runs (spin-polarised): from 36 s (18 atoms, 169 k-points, cell with vacuum) to 7.3 min (54 atoms, 64 k-points, cell with vacuum) on 16 vCPUs, summing to 26 min.", "r²SCAN single point, 2 runs (9 atoms, spin-polarised): 55 s (1,859 k-points) and 10 min (2,184 k-points) on 4 vCPUs (Intel Xeon).", "Together these used 13 vCPU-hours.", "These runs were for 5 cuts of its faces together."]}}